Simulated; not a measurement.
{"formula": "Sc3Ga", "space_group": "P6_3/mmc", "property": "relaxed structure and formation energy", "method": {"name": "r²SCAN", "program": "dft", "known_error": "On alloys and other crystals with few anions or none in our tests, it missed measured formation enthalpies by 0.05 eV per atom and volumes by 1.5% on average. Its competing phases and elements may have used any of our builds. Put on one zero, their energies agreed within 0.13 meV per atom in nine of ten, but about one magnetic run in fifty ended in another state."}, "notes": ["A learned potential took the relaxation's first steps, and DFT finished it. No distortion of lower symmetry was looked for, except any that an order of spins or orbitals brings, so the crystal may be unstable against one.", "The hull is built from a list of measured and predicted phases of these elements, in the same method. Most of those were relaxed by a learned potential and then loosely by DFT, which in a few left the potential's cell as it was.", "In our tests the cohesive energies of 22 transition metals missed by 0.4 eV per atom on average, and a compound carries its elements' errors in proportion.", "The states at the Fermi level are averaged over about 0.1 eV.", "The formation energy is relative to hcp Sc (ferromagnetic in r²SCAN, unlike the real metal; the moments lower that metal by about 40 meV per Sc atom) and α-Ga.", "The relaxed crystal is itself among the listed phases, one from the Materials Project.", "r²SCAN can give a metal moments that are too large, or that the real one lacks, and can choose the wrong order."], "caution": "Some of these results are doubtful; see the notes after them.", "values": {"formation_energy_eV_per_atom": -0.38, "energy_above_hull_meV_per_atom": 27, "cohesive_energy_eV_per_atom": 4.11, "band_gap_eV": 0.0, "states_at_fermi_level_per_eV_per_atom": 0.72, "unenhanced_sommerfeld_coefficient_mJ_per_K2_per_mol_of_atoms": 1.7, "density_g_per_cm3": 4.03, "volume_Å3_per_atom": 21.08, "magnetic_order": "ferromagnetic", "kind_of_order_is_decided_in_this_method": true, "net_moment_μB_per_formula_unit": 1.84, "dimensions_of_bonding": 3, "is_polar": false, "nearest_neighbours_Å": {"Sc–Sc": 3.01, "Sc–Ga": 3.06}, "neighbours": {"Sc": "8 Sc (2 at 3.01, 4 at 3.13 and 2 at 3.21 Å) and 4 Ga (2 at 3.06 and 2 at 3.11 Å) [anticuboctahedron]", "Ga": "12 Sc (6 at 3.06 and 6 at 3.11 Å) [anticuboctahedron]"}, "lowest_mixture_of_other_formulas": [{"formula": "Sc2Ga", "space_group": "P6_3/mmc", "share_of_atoms": 0.75, "formation_energy_eV_per_atom": -0.543, "structure_is_by_analogy": true}, {"formula": "Sc", "share_of_atoms": 0.25}], "energy_above_that_mixture_meV_per_atom": 27}, "structure": {"cell": {"a": 6.217, "c": 5.039}, "sites": [["Sc", "6h", 0.8281, 0.6562, 0.25], ["Ga", "2c", "1/3", "2/3", 0.25]], "relaxed_in": "r²SCAN", "before_relaxation": {"source": "a calculated one from the Materials Project", "space_group": "P6_3/mmc", "cell": {"a": 6.226, "c": 5.047}, "sites": [["Sc", "6h", 0.8282, 0.6564, 0.25], ["Ga", "2c", "1/3", "2/3", 0.25]]}}, "notes_on_the_results": {"notes": ["Learned potentials relaxed some other structures of this formula and put them higher, and DFT didn't calculate them, so one may still be lower. The nearest is in space group Pm-3m, and is estimated to lie about 35 meV per atom higher."]}, "run_times": {"relaxation_and_ground_state": ["The learned potential PET-MAD, first guess at the structure, which DFT may not use (8 atoms): 13 s on 4 vCPUs (AMD EPYC).", "r²SCAN single point, 2 runs (8 atoms, spin-polarised): 5 s (80 k-points) and 34 s (640 k-points) on 4 vCPUs.", "r²SCAN relaxation (8 atoms, 288 k-points, spin-polarised, 5 steps): 21 s on 4 vCPUs (AMD EPYC 9R45).", "r²SCAN single point, 7 runs (8 atoms, light settings): from 11 s (252 k-points) to 84 s (252 k-points, spin-polarised) on 4 vCPUs (Intel Xeon), summing to 3.9 min.", "r²SCAN single point, 7 runs (16 atoms, spin-polarised): from 7 s (126 k-points, light settings) to 20 s (320 k-points) on 16 vCPUs, summing to 84 s.", "r²SCAN relaxation (16 atoms, 120 k-points, spin-polarised, 4 steps): 13 s on 16 vCPUs (AMD EPYC).", "r²SCAN single point with band energies (8 atoms, 640 k-points, bands at 136 k-points, spin-polarised): 34 s on 4 vCPUs (Intel Xeon 6975P-C).", "Together these used 49 vCPU-minutes."]}}